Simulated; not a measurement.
{"formula": "MgZr3Cu4", "space_group": "I4/mmm", "property": "optical response and colour of a metal", "method": {"name": "r²SCAN", "program": "dft", "known_error": "In our tests on 21 metals, its reflectance near 633 nm missed the measured one by 4 percentage points in the median, but by 19 to 28 in copper, TiN and AuAl₂, and in an earlier test by 38 in VN."}, "notes": ["The spectrum is that of independent particles, without local fields or spin–orbit coupling. The free electrons' damping isn't calculated, but taken as 0.1 eV. The transitions between bands are smeared by 0.1 eV, and their lifetimes, which would smooth peaks and dips, are left out.", "A reflectance is a flat surface's at normal incidence, and the colour is that of its mirror reflection in daylight. They and ε are means over polarisations. The film is free-standing and has that mean ε, and the sunlight is AM1.5G. The sphere is far smaller than the wavelength, and a value for a range is a mean over photon energy.", "r²SCAN puts the filled d bands of Cu too high, so any transitions from them begin too low, in a true metal by some tenths of an eV. These are the figures of the magnetic order that is given, and can change much with that order. The plasma energy and colour can be far off if the moments are false.", "The lowest plasmon is taken as the first energy at which ε₁ rises through zero with an ε₂ under 2, or under 5 if that zero is sharp. The strongest peak of energy loss can lie far higher. Over 8 eV ε₁ often grazes zero, so the plasmon can be many eV wide, and another zero could have counted. Its energy hasn't been tested against measurement.", "The remaining notes are on the crystal's structure and ground state.", "r²SCAN can give a metal moments that are too large, or that the real one lacks, and can choose the wrong order."], "values": {"unscreened_plasma_energy_of_free_electrons_eV": 3.28, "polarisation_of_plasmon_and_onset": "none, as they are those of the mean ε", "lowest_plasmon_eV": 13.8, "interband_onset_eV": null, "reflectance_percent": {"450 nm": 44, "550 nm": 46, "633 nm": 45, "650 nm": 47}, "permittivity_at_633_nm": {"ε1": 0.64, "ε2": 13}, "interband_ε2": {"0.5 eV": 99, "0.75 eV": 53, "1 eV": 29, "1.25 eV": 20, "1.5 eV": 16, "2 eV": 13, "3 eV": 13, "5 eV": 9.4}, "colour_CIELAB": {"L*": 73, "a*": 1, "b*": 2, "C*": 2}, "sunlight_absorbed_by_an_opaque_piece_percent": 44, "daylight_through_a_10_nm_film_percent": 33, "width_of_hyperbolic_range_eV": 0.0, "absorption_of_a_small_sphere_in_water_um2_per_um3": {"400 to 700 nm": 18, "700 to 1350 nm": 7.4}, "mean_interband_ε2_from_800_to_2500_nm": 38}, "structure": {"cell": {"a": 4.51, "c": 13.133}, "sites": [["Mg", "2a", 0, 0, 0], ["Zr", "2b", 0, 0, 0.5], ["Zr", "4e", 0, 0, 0.2401], ["Cu", "8g", 0, 0.5, 0.1178]], "relaxed_in": "r²SCAN", "starting_structure": "a calculated one from the Alexandria database"}, "ground_state": {"method": "r²SCAN", "program": "dft", "energy_above_hull_meV_per_atom": 45, "magnetic_order": "ferromagnetic"}, "notes_on_the_results": {"notes": ["The free electrons' plasma energy is 3.28 eV (3.3 across c and 3.2 along c). The mean ε₁ first rises through zero at 1.92 eV, but with an ε₂ of 13 that is too damped to count as a plasmon. The lowest zero that is sharp, or has little loss, is the plasmon at 13.80 eV.", "The mean ε₂ of the transitions between bands is already over 1 at 0.3 eV, the lowest energy that is looked at, so no onset is given. A clear window, in which it stays under 1 just above the plasmon, is looked for only where the plasmon lies under 5 eV.", "At 633 nm, depending on the polarisation, it reflects 46% across c and 43% along c, a contrast of 3 points.", "The absorption of a small sphere of it in water has no strong, clear peak between 0.5 and 5 eV, but rises to 50 μm² per μm³ by 5 eV. The sphere's plasmon needs ε₁ near −3.5 and a small ε₂.", "From 3.81 eV to 4.39 eV, ε₁ is negative for one polarisation and positive for another, and that is the widest of several such stretches. But to count as hyperbolic it has to be larger in size than ε₂ in both, and no such range is 0.05 eV wide. Within that stretch it comes nearest at 4.16 eV, where ε is −0.71 + 9.5i across c and 1.7 + 7.7i along c."]}, "run_times": {"this_property": ["r²SCAN single point with independent-particle optics (8 atoms, 784 k-points, 392-point k-mesh for the optics, 119 bands, k·p interpolation between the k-points, spin-polarised): 2.2 min on 4 vCPUs (AMD EPYC)."]}}